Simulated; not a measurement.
{"material": "amorphous Hf₄₅Al₂₆Zr₂₂Ti₇ oxide", "nominal_atomic_percent": {"Al": 9.06, "Hf": 15.68, "O": 65.16, "Ti": 2.44, "Zr": 7.67}, "how_its_cells_were_made": "The learned potential PET-MAD-S 1.6 cooled 6 melts of about 101 atoms (starting temperature 4000 to 4400 K) at 87 to 96 K/ps, with its pressure corrected to DFT's, to 45% of their starting temperature, and then to 300 K in a few ps. VASP, in r²SCAN+rVV10 without spin, then relaxed each glass's atoms and volume at 0 K. Springs kept the hot anions from pairing. So fast a quench leaves more disorder than a real glass has, and the composition may really crystallise or unmix.", "cell": "Number 3 of 6. One cell's values scatter about the glass's.", "atoms_in_the_cell": {"Al": 10, "Hf": 16, "O": 67, "Ti": 2, "Zr": 8}, "structure": {"method": "A learned potential's quench, last relaxed in r²SCAN+rVV10 by our DFT code.", "cubic_cell_side_angstrom": 10.622, "positions_angstrom": {"Al": [[4.33, 0.21, 1.55], [4.81, 2.26, 10.38], [3.98, 8.07, 5.44], [9.38, 9.89, 9.72], [3.79, 1.13, 7.38], [2.4, 2.79, 2.03], [3.86, 3.95, 7.47], [8.6, 0.29, 7.44], [8.4, 7.47, 8.78], [5.7, 3.29, 5.34]], "Hf": [[5.63, 7.65, 0.52], [10.18, 4.77, 8.1], [3.49, 5.32, 0.15], [0.27, 4.94, 2.28], [6.91, 2.5, 2.48], [2.61, 6.59, 7.82], [5.82, 0.36, 5.0], [8.86, 7.82, 1.42], [0.82, 1.77, 7.28], [3.66, 9.5, 9.48], [9.19, 0.11, 4.46], [4.94, 5.52, 3.39], [2.07, 3.96, 4.91], [7.42, 4.86, 0.39], [6.17, 8.84, 7.45], [6.82, 2.85, 8.12]], "O": [[0.33, 2.93, 8.9], [4.26, 7.56, 7.09], [2.06, 9.25, 2.97], [1.12, 0.63, 5.63], [10.27, 10.59, 8.09], [0.73, 3.18, 1.21], [0.1, 3.81, 3.9], [3.59, 3.31, 0.7], [7.95, 7.73, 5.66], [0.33, 3.7, 6.41], [2.8, 5.14, 6.43], [8.48, 9.54, 0.62], [4.02, 0.65, 10.34], [9.23, 6.46, 7.57], [9.0, 8.15, 3.46], [6.24, 1.94, 6.41], [2.54, 0.92, 1.83], [8.39, 3.06, 1.18], [6.18, 6.48, 4.56], [5.55, 8.88, 5.28], [1.07, 7.3, 6.38], [1.94, 8.5, 8.44], [9.16, 5.48, 5.19], [8.94, 4.35, 9.68], [5.52, 5.69, 10.58], [7.18, 4.07, 4.8], [4.51, 10.52, 3.33], [10.04, 9.29, 5.69], [5.55, 8.62, 9.42], [3.26, 7.21, 9.88], [6.84, 6.94, 7.88], [4.28, 4.13, 4.6], [9.37, 1.46, 6.18], [5.57, 4.34, 6.91], [4.37, 9.13, 0.99], [10.55, 0.26, 3.11], [4.12, 6.54, 1.78], [6.31, 3.32, 10.03], [3.98, 0.84, 5.64], [7.35, 10.09, 3.78], [6.81, 7.64, 2.21], [10.0, 8.12, 9.65], [2.39, 4.58, 2.82], [3.55, 6.94, 4.18], [5.71, 2.11, 3.97], [1.93, 9.29, 0.05], [8.09, 9.27, 8.49], [5.64, 1.5, 1.31], [2.7, 9.24, 5.51], [8.29, 3.98, 7.17], [9.15, 5.67, 1.59], [2.73, 2.69, 6.77], [1.6, 6.12, 0.92], [2.26, 0.44, 8.03], [0.7, 6.51, 3.62], [4.75, 10.28, 7.81], [6.28, 4.42, 2.18], [0.3, 8.17, 1.42], [4.6, 2.42, 8.46], [7.32, 10.32, 6.38], [2.39, 2.32, 3.82], [0.92, 6.0, 8.97], [10.33, 0.57, 0.03], [3.4, 4.88, 8.85], [7.72, 6.94, 10.42], [8.46, 1.94, 3.78], [8.13, 1.46, 8.74]], "Ti": [[1.13, 7.63, 10.21], [7.13, 8.19, 4.06]], "Zr": [[2.27, 7.36, 2.62], [2.65, 0.3, 4.17], [9.87, 2.52, 10.54], [7.36, 5.78, 6.26], [9.11, 3.37, 5.15], [0.89, 10.26, 1.5], [1.16, 9.42, 6.8], [10.04, 7.27, 5.18]]}}, "density": {"method": "The volume that VASP's r²SCAN+rVV10 gave after the learned potential's quench.", "known_error": "It was 4% from the measured density (root mean square) in 45 oxide glasses and dense films.", "g_per_cm3": 6.96}, "thermal_conductivity": {"method": "Calculated by the harmonic theory of Allen and Feldman, in r²SCAN+rVV10 without spin, by our plane-wave PAW DFT code. That relaxed the cell's atoms again at its volume, to 0.003 eV/Å, and found its force constants by perturbation theory, at 500 eV and Γ. They were interpolated to 4×4×4 wavevectors, with the long-ranged forces of the Born charges. A mode's diffusivity sums its couplings to the others by the heat flux, and we gave that sum's delta function a Gaussian's standard deviation of 1.2 meV, which is four spacings of the lower half of the modes. The modes have Bose–Einstein statistics, and the structure is frozen at every temperature. Anharmonicity, the long free paths of sound waves, any electrons' heat and a film's interfaces are left out.", "known_error": "It usually reads low, and it failed its check on films. For about 55 bulk oxide glasses at room temperature, it gave a median 0.8 of the measured value, and 0.65 to 1.1 for eight in ten. About a quarter of those were measured as diffusivities, which we multiplied by our own heat capacities. For 19 oxide and nitride films the median was 0.8 too, but that range was 0.5 to 1.6, and it predicted the changes between one laboratory's films no better than assuming none. In–Zn and In–Ga–Zn oxides read 0.45 to 0.75, and no oxide of Hf or Zr could be checked. Other temperatures are nearly unchecked, and the cold values can be much lower still, as Si₃N₄'s was at 100 K.", "cautions": ["Some of these results are doubtful; see the notes after them."], "at_300_k_w_per_m_k": 0.917, "along_x_y_and_z_at_300_k_w_per_m_k": [0.854, 0.939, 0.958], "by_temperature_w_per_m_k": {"100 K": 0.387, "150 K": 0.574, "200 K": 0.724, "250 K": 0.835, "300 K": 0.917, "400 K": 1.02, "500 K": 1.08, "600 K": 1.11}, "notes_on_the_results": {"cautions": ["In this cell, some interpolated modes away from Γ are imaginary, and are left out."]}}, "dielectric_response": {"method": "Perturbation theory in r²SCAN+rVV10 by our DFT code, on a shifted 2×2×2 mesh, with the ions' part from the harmonic modes at Γ. One soft mode can dominate that part in a cell.", "known_error": "These weren't themselves checked against measurements. In 356 oxide cells both constants were a median 2% above those of a method in VASP, whose static constant erred by about 25% against measured oxides. That one was 1.6 to 1.8 times too high for five of nine films with much La or Zr, and only 0.4 to 0.6 of the four highest measured constants, those of Nb₂O₅, SrTa₂O₆, LaLuO₃ and a bismuth borate.", "electronic_dielectric_constant": 4.23, "static_dielectric_constant": 18.6, "mean_born_charges_e": {"Al": 3.12, "Hf": 5.01, "O": -2.39, "Ti": 4.6, "Zr": 4.99}}, "run_times": ["r²SCAN+rVV10 relaxation, perturbation theory with a field and Allen–Feldman sums in our DFT code (103 atoms): 639 s on 16 vCPUs (AMD EPYC)."]}